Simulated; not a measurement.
{"formula": "C11H12Cl2N6O", "space_group": "P-1", "property": "relaxed structure and formation energy", "method": {"name": "r²SCAN+rVV10", "program": "dft", "known_error": "On molecular and organic crystals with hydrogen in our tests, none with a Hubbard U, it put 14 formation energies 0.1 eV per atom below their measured enthalpies, and made volumes 5% too small, on average. Its competing phases and elements may have used any of our builds. Put on one zero, their energies agreed within 0.13 meV per atom in nine of ten, but about one magnetic run in fifty ended in another state."}, "notes": ["The hull is built from a list of measured and predicted phases of these elements, in the same method. Most of those were relaxed by a learned potential and then loosely by DFT, which in a few left the potential's cell as it was.", "The formation energy leaves out zero-point energy, which matters with so much hydrogen, and in our tests those of compounds rich in N–H bonds lay 0.06 to 0.19 eV per atom below their measured enthalpies.", "The cohesive energy is relative to free atoms, and not to free molecules.", "An organic compound can lie far above the hull and still keep, since its bonds change only over high barriers.", "The groups are judged by their atoms' distances, and leave out bonds to metals.", "A label such as C1 counts that element's sites, in the structure's order.", "The formation energy is relative to graphite, H₂ molecules, O₂ molecules, N₂ molecules and Cl₂ molecules.", "Our list of phases has no other structure of this formula, so none was compared.", "In a crystal of molecules, the gap in r²SCAN+rVV10 was typically 35 to 45% narrower than by G₀W₀ in our tests."], "structure": {"cell": {"a": 7.394, "b": 9.506, "c": 10.456, "alpha": 107.38, "beta": 107.88, "gamma": 101.37}, "sites": [["C", "2i", 0.0946, 0.2388, 0.0714], ["C", "2i", 0.1639, 0.4132, 0.1251], ["C", "2i", 0.1692, 0.3442, 0.5466], ["C", "2i", 0.1926, 0.9516, 0.4544], ["C", "2i", 0.1925, 0.8227, 0.3481], ["C", "2i", 0.2701, 0.2363, 0.5775], ["C", "2i", 0.2742, 0.1016, 0.4639], ["C", "2i", 0.2882, 0.4789, 0.7918], ["C", "2i", 0.278, 0.8414, 0.251], ["C", "2i", 0.3674, 0.1199, 0.369], ["C", "2i", 0.3701, -0.01, 0.2638], ["H", "2i", 0.0232, 0.6017, 0.6044], ["H", "2i", 0.0469, 0.2406, 0.3212], ["H", "2i", 0.0322, 0.4521, 0.1026], ["H", "2i", 0.109, 0.0424, 0.9345], ["H", "2i", 0.1313, 0.9387, 0.5336], ["H", "2i", 0.128, 0.7069, 0.3418], ["H", "2i", 0.2344, 0.2185, 0.9298], ["H", "2i", 0.2456, 0.4611, 0.2431], ["H", "2i", 0.2593, 0.4563, 0.0748], ["H", "2i", 0.291, 0.7002, 0.8867], ["H", "2i", 0.2796, 0.7423, 0.1676], ["H", "2i", 0.4344, 0.627, 1.0028], ["O", "2i", 0.0156, 0.8287, 0.8806], ["N", "2i", 0.0532, 0.3223, 0.4125], ["N", "2i", 0.1541, 0.1613, 0.9722], ["N", "2i", 0.1836, 0.4672, 0.6575], ["N", "2i", 0.3253, 0.6087, 0.9058], ["N", "2i", 0.3458, 0.2462, 0.7124], ["N", "2i", 0.3554, 0.3656, 0.8234], ["Cl", "2i", 0.5022, 0.9888, 0.8457], ["Cl", "2i", 0.4959, 0.304, 0.3916]], "relaxed_in": "r²SCAN+rVV10", "before_relaxation": {"source": "a measured one from the Crystallography Open Database", "space_group": "P-1", "cell": {"a": 7.775, "b": 9.628, "c": 10.451, "alpha": 106.39, "beta": 107.73, "gamma": 101.09}, "sites": [["C", "2i", 0.0955, 0.2374, 0.0719], ["C", "2i", 0.1655, 0.4079, 0.1257], ["C", "2i", 0.1686, 0.345, 0.5498], ["C", "2i", 0.1894, 0.9597, 0.4552], ["C", "2i", 0.1964, 0.8378, 0.3475], ["C", "2i", 0.2712, 0.2413, 0.58], ["C", "2i", 0.2768, 0.1093, 0.4663], ["C", "2i", 0.2858, 0.4764, 0.7911], ["C", "2i", 0.2866, 0.8595, 0.2572], ["C", "2i", 0.3729, 0.1292, 0.3777], ["C", "2i", 0.3779, 0.0034, 0.2728], ["H", "2i", 0.0075, 0.6157, 0.5989], ["H", "2i", 0.0474, 0.2466, 0.3445], ["H", "2i", 0.0594, 0.4466, 0.105], ["H", "2i", 0.13, 0.08, 0.949], ["H", "2i", 0.13, 0.9436, 0.5169], ["H", "2i", 0.1381, 0.7391, 0.3368], ["H", "2i", 0.228, 0.211, 0.944], ["H", "2i", 0.236, 0.4471, 0.228], ["H", "2i", 0.2459, 0.439, 0.0785], ["H", "2i", 0.2682, 0.6724, 0.8877], ["H", "2i", 0.2856, 0.7761, 0.1852], ["H", "2i", 0.3814, 0.6119, 0.9892], ["O", "2i", 0.0139, 0.8262, 0.8828], ["N", "2i", 0.0562, 0.3227, 0.4159], ["N", "2i", 0.1535, 0.1614, 0.976], ["N", "2i", 0.1788, 0.4639, 0.6578], ["N", "2i", 0.3154, 0.602, 0.9028], ["N", "2i", 0.3555, 0.2539, 0.7138], ["N", "2i", 0.3646, 0.3726, 0.8247], ["Cl", "2i", 0.4951, 0.9723, 0.833], ["Cl", "2i", 0.4973, 0.3105, 0.4034]]}}, "values": {"formation_energy_eV_per_atom": -0.161, "energy_above_hull_meV_per_atom": 250, "cohesive_energy_eV_per_atom": 4.76, "band_gap_eV": 3.11, "gap_is_direct": false, "least_direct_gap_eV": 3.13, "density_g_per_cm3": 1.65, "volume_Å3_per_atom": 9.89, "magnetic_order": "none", "covalent_groups_of_non_metals_per_formula_unit": {"C2H5NO": 1, "C9H7Cl2N5": 1}, "dimensions_of_bonding": 0, "is_polar": false, "nearest_neighbours_Å": {"H–N": 1.01, "C–H": 1.08, "C–O": 1.25, "C–N": 1.31, "C–C": 1.39, "C–Cl": 1.72}, "neighbours": {"C1": "1 O at 1.25 Å, 1 N at 1.33 Å (O–C–N 122°) and 1 C at 1.50 Å", "C2": "3 H at 1.09 Å and 1 C at 1.50 Å", "C3": "2 N at 1.33 and 1.34 Å and 1 C at 1.44 Å", "C4, C5 and C9": "1 H at 1.08 Å and 2 C at 1.39 to 1.40 Å (C–C–C 120 to 121°)", "C6": "1 N at 1.31 Å and 2 C at 1.44 and 1.48 Å", "C7": "3 C (2 at 1.40 and 1 at 1.48 Å)", "C8": "3 N (2 at 1.34 and 1 at 1.36 Å)", "C10 and C11": "2 C at 1.39 to 1.40 Å (120° apart) and 1 Cl at 1.72 to 1.73 Å", "H1 and H12": "1 N at 1.02 Å, facing 1 N at 1.97 to 1.99 Å (N–H···N 172 to 175°)", "H2 and H4": "1 N at 1.02 Å, facing 1 O at 1.86 to 1.88 Å (N–H···O 148 to 174°)", "H3, H5, H6, H8, H9 and H11": "1 C at 1.08 to 1.09 Å", "H7": "1 N at 1.01 Å, facing 1 N at 2.25 Å (N–H···N 167°)", "H10": "1 N at 1.01 Å, facing 1 O at 2.57 Å (N–H···O 139°)", "O": "1 C at 1.25 Å", "N1, N2 and N4": "2 H at 1.01 to 1.02 Å (116 to 121° apart) and 1 C at 1.33 to 1.34 Å", "N3": "2 C at 1.34 Å (117° apart)", "N5 and N6": "1 C at 1.31 to 1.36 Å and 1 N at 1.33 Å (C–N–N 117 to 122°)", "Cl1 and Cl2": "1 C at 1.72 to 1.73 Å"}, "lowest_mixture_of_other_formulas": [{"formula": "NH4Cl", "space_group": "P-43m", "share_of_atoms": 0.375, "formation_energy_eV_per_atom": -0.706, "structure_is_from": "the Materials Project"}, {"formula": "C", "share_of_atoms": 0.312}, {"formula": "NH4CH2O2N", "space_group": "Ibam", "share_of_atoms": 0.172, "formation_energy_eV_per_atom": -0.731, "structure_is_from": "the Materials Project"}, {"formula": "C3H6N6", "space_group": "P2_1/c", "share_of_atoms": 0.078, "formation_energy_eV_per_atom": -0.23}, {"formula": "N2", "space_group": "P4_2/mnm", "share_of_atoms": 0.062, "formation_energy_eV_per_atom": -0.047, "structure_is_from": "the Materials Project"}], "energy_above_that_mixture_meV_per_atom": 250}, "measured": ["Measured at an unlisted temperature: a = 7.775 Å, b = 9.628 Å, c = 10.451 Å, α = 106.39°, β = 107.73° and γ = 101.09° (Chadha et al., CrystEngComm, 2011; COD 7238375). The relaxed volume is 7.1% smaller. In the measured cell, the relaxed fractional coordinates put every atom but H within 0.17 Å of its measured place, and every H within 0.38 Å. A measured place of H is often rough, above all where it was found with X-rays, which hardly see H and put it too near the atom that it is bonded to."], "notes_on_the_results": {"notes": ["DFT reaches this structure both by itself and after a learned potential has taken the relaxation's first steps. No distortion of lower symmetry was looked for, except any that an order of spins or orbitals brings, so the crystal may be unstable against one.", "Its volume ends 7% smaller than in the measured structure from which it began. The calculation leaves out thermal and zero-point expansion.", "The strongest bonds, judged by their lengths, form separate C₉H₇N₅Cl₂ and C₂H₅ON groups, and the shortest contact between those is H–O at 1.86 Å. That joins two of one kind of part, and not parts of different kinds. Between atoms other than H it is O–N at 2.80 Å.", "No moments survive from a start with parallel spins.", "The band gap is indirect, from a point near k = (−0.28, 0.14, 0.42) to Γ. The least direct gap lies at Γ. Here k is in the reciprocal axes of the conventional cell."]}, "run_times": {"relaxation_and_ground_state": ["The learned potential PET-MAD, first guess at the structure, which DFT may not use (64 atoms): 44 s on 4 vCPUs (AMD EPYC).", "r²SCAN+rVV10 single point, 2 runs (64 atoms, 18 k-points, spin-polarised): 10 to 22 s each on 16 vCPUs.", "r²SCAN+rVV10 relaxation, 5 runs (64 atoms): from 9 s (18 k-points, 2 steps) to 83 s (18 k-points, 16 steps) on 16 vCPUs (Intel Xeon), summing to 3.4 min.", "r²SCAN+rVV10 single point with band energies, 3 runs (64 atoms, 18 k-points): from 6 s (bands at 15 k-points) to 30 s (bands at 77 k-points) on 16 vCPUs, summing to 49 s.", "Together these used 79 vCPU-minutes."]}}